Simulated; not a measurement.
{"formula": "KTl2GaCl6", "space_group": "P-3m1", "property": "band gap", "method": {"name": "HSE06, without phonons or spin–orbit coupling, but for the values that name the coupling", "program": "dft"}, "notes": ["The change that spin–orbit coupling makes to the gap is from HSE06 made self-consistent with it.", "In our tests on five halides of Tl or Pb, HSE06's gap with the coupling was 0.4 to 1.0 eV narrower than the measured one."], "structure": {"cell": {"a": 6.945, "c": 7.527}, "sites": [["K", "1a", 0, 0, 0], ["Tl", "2d", "1/3", "2/3", 0.3717], ["Ga", "1b", 0, 0, 0.5], ["Cl", "6i", 0.1614, 0.8386, 0.6823]], "relaxed_in": "r²SCAN+rVV10", "starting_structure": "a calculated one from the Alexandria database"}, "values": {"band_gap_eV": 4.51, "gap_type": "indirect", "valence_top_at": "M", "conduction_bottom_at": "Γ", "least_direct_gap_eV": 4.86, "least_direct_gap_at": "Γ", "band_gap_with_spin_orbit_eV": 4.5, "least_direct_gap_with_spin_orbit_eV": 4.85}, "ground_state": {"method": "r²SCAN+rVV10", "program": "dft", "energy_above_hull_meV_per_atom": 65, "band_gap_eV": 3.8, "band_gap_with_spin_orbit_eV": 3.79, "magnetic_order": "none"}, "notes_on_the_results": {"on_the_method": {"known_error": "In our tests on ten ionic halides to which it gave 4 to 6 eV, HSE06 was 1.1 to 2.6 eV narrower than the measured band gap."}}, "run_times": {"this_property": ["HSE06 single point with band energies, 2 runs (10 atoms, 18 k-points): 6 s (bands at 2 k-points) and 13 s (bands at 1 k-point) on 16 vCPUs.", "HSE06+SOC single point with band energies (10 atoms, 18 k-points, bands at 1 k-point): 95 s on 16 vCPUs (Intel Xeon).", "Together these used 30 vCPU-minutes."]}}